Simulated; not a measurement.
{"material": "KTaO₃/SrHf₀.₂₅Ti₀.₇₅O₃ on KTaO₃(001)", "family": "junctions of perovskite oxides", "design": {"substrate": "KTaO3", "face": "001", "first": "KTaO3", "second": "SrHf0.25Ti0.75O3"}, "junction": "KTaO₃/SrHf₀.₂₅Ti₀.₇₅O₃ on KTaO₃(001)", "structure": "perovskite", "substrate": "KTaO₃", "face": "(001)", "method": {"program": "dft", "version": "0.2.0 for most permittivities and relaxations of superlattices", "settings": "PAW at 520 eV. Each layer is relaxed in r²SCAN as a strained bulk crystal. Its band edges are those of a dielectric-dependent hybrid, which is PBE0 with its share of exact exchange set once to the inverse of the layer's electronic permittivity in r²SCAN. r²SCAN adds the shifts from a finer k-mesh and from spin–orbit coupling. The potentials at the atoms of an r²SCAN superlattice line up the two layers, whose middles are held while the interfaces relax, and the barriers are the mean of its two interfaces'."}, "check_against_measurements": {"summary": "The barrier for holes was compared with five measured junctions (Schafranek et al., 2011; Treske et al., 2015; Baniecki et al., 2017; Kim et al., 2019; Hoffmann et al., 2026), which are too few for a verdict. Two of the five are photoemission values that their authors think 0.3 and 0.4 eV too small, and two more junctions were left out since laboratories disagree. Its mean error was 0.58 eV in a value, more than the measured values' mean size of 0.34 eV, and 0.43 eV in a change between two junctions, which beats predicting no change (0.73 eV) only through one of the five. Two barriers calculated as 1.1 eV were measured as 0.16 and 0.30 eV, and one calculated as −0.54 eV as 0.15 eV. HSE06, which hadn't been chosen beforehand, did better on the same five, with 0.37 eV in a value and 0.16 eV in a change. The barrier for electrons did worse than predicting no change, with a mean error of 1.2 eV on six junctions, whose values were derived from valence offsets and gaps, or from tunnelling fits that their authors call underestimates (Kim et al., 2017 and 2019; Cho et al., 2021). Alloys and the gaps are unchecked.", "properties": {"barrier for holes": {"bar": "missed, with too few cases, an error in a change of 0.43 eV, against a bar of 0.35 and 0.73 for predicting no change, and an error in a value of 0.58 eV, against a bar of 0.17", "least_change_taken_as_resolved": "0.75 eV"}}, "failed": {"barrier for electrons": "an error in a change of 0.83 eV, against a bar of 0.13 and 0.27 for predicting no change"}}, "warnings": "An alloy is one small ordered cell, the interfaces are undoped, and the atoms don't vibrate. Whether a layer could be grown, or would relax its strain, separate or take another structure, is untested. Each bulk layer keeps a centre of inversion, so a ferroelectric is calculated unpolarised. The superlattice's free planes can polarise. In five junctions with a titanate, barring their moves in the plane changed the r²SCAN line-up by up to 0.05 eV. Relaxed in the DFT code's r²SCAN, eleven alloys' lattice constants lay from 0.1% below to 0.8% above the interpolated ones, so an alloy's strains can be out by that much. Two B cations in equal amounts are in rock-salt order, whose gap may be far from a random alloy's. The layers share an AO plane at one interface and a BO₂ plane at the other, and the barriers are the mean of the two. Those planes leave no charge even where the cations' valences differ, so any electron gas is left out.", "definitions": "The barrier for electrons is the second layer's conduction edge less the first's, and that for holes is the first's valence edge less the second's. Of the four methods, the last is the result, and the only one that the check against measurements speaks of. The substrate only sets the lattice in the plane. Strain is positive under tension, against a lattice that in an alloy is interpolated linearly between calculated ones.", "barriers_from_the_first_layer_into_the_second_eV": {"r²SCAN": {"electrons": -0.18, "holes": -0.07}, "HSE06": {"electrons": -0.032, "holes": -0.07}, "dielectric-dependent hybrid": {"electrons": -0.103, "holes": -0.131}, "that hybrid with spin–orbit coupling": {"electrons": 0.042, "holes": -0.131}}, "calculated_alignment": "between straddling and staggered, as one barrier is under 0.1 eV", "layers": [{"material": "KTaO₃", "is_an_ordered_model_of_an_alloy": false, "strains_along_the_cell_vectors_in_the_plane_percent": [0.0, 0.0], "principal_strains_in_the_plane_percent": [0.0, 0.0], "strain_along_the_growth_percent": -0.0, "mean_bonds_A": {"Ta–O": 1.995}, "mean_B_O_B_angles_degrees": {"in the plane": 180.0, "across the plane": 180.0}, "electronic_permittivity_r2scan": 4.91, "share_of_exact_exchange": 0.204, "orbitals_of_the_edges_r2scan": {"valence": {"O 2p": 1.0}, "conduction": {"Ta 5d": 1.0}}, "gap_eV": {"r²SCAN": 2.626, "HSE06": 3.579, "dielectric-dependent hybrid": 3.922, "that hybrid with spin–orbit coupling": 3.775}, "structure_before_relaxing_A": {"symbols": ["O", "O", "O", "O", "O", "O", "O", "O", "O", "O", "O", "O", "Ta", "Ta", "Ta", "Ta", "K", "K", "K", "K"], "cell": [[5.643, 0.0, 0.0], [0.0, 5.643, 0.0], [0.0, 0.0, 7.98]], "positions": [[1.269675, 1.551825, -0.19951], [4.091175, 1.269675, 0.19951], [1.551825, 4.373325, -0.19951], [4.373325, 4.091175, 0.19951], [0.282136, 0.0, 1.995], [2.539364, 2.8215, 1.995], [1.269675, 1.551825, 4.18951], [4.091175, 1.269675, 3.79049], [1.551825, 4.373325, 4.18951], [4.373325, 4.091175, 3.79049], [-0.282136, 0.0, 5.985], [3.103636, 2.8215, 5.985], [0.0, 0.0, 0.0], [2.8215, 2.8215, 0.0], [0.0, 0.0, 3.99], [2.8215, 2.8215, 3.99], [2.8215, 0.0, 1.995], [0.0, 2.8215, 1.995], [2.8215, 0.0, 5.985], [0.0, 2.8215, 5.985]]}, "structure_after_relaxing_A": {"symbols": ["O", "O", "O", "O", "O", "O", "O", "O", "O", "O", "O", "O", "Ta", "Ta", "Ta", "Ta", "K", "K", "K", "K"], "cell": [[5.643, 0.0, 0.0], [0.0, 5.643, 0.0], [0.0, 0.0, 7.979833]], "positions": [[1.410542, 1.410984, 7.979311], [4.232042, 1.410516, 0.000522], [1.410958, 4.232484, 7.979311], [4.232458, 4.232016, 0.000522], [0.000791, -5.2e-05, 1.994958], [2.820709, 2.821448, 1.994958], [1.410542, 1.410984, 3.990439], [4.232042, 1.410516, 3.989395], [1.410958, 4.232484, 3.990439], [4.232458, 4.232016, 3.989395], [5.642209, 5.2e-05, 5.984875], [2.822291, 2.821552, 5.984875], [0.0, -0.0, 0.0], [2.8215, 2.8215, 0.0], [0.0, -0.0, 3.989917], [2.8215, 2.8215, 3.989917], [2.821659, -0.000217, 1.994958], [-0.000159, 2.821283, 1.994958], [2.821341, 0.000217, 5.984875], [0.000159, 2.821717, 5.984875]]}}, {"material": "SrHf₀.₂₅Ti₀.₇₅O₃", "is_an_ordered_model_of_an_alloy": true, "strains_along_the_cell_vectors_in_the_plane_percent": [0.98, 0.98], "principal_strains_in_the_plane_percent": [0.98, 0.98], "strain_along_the_growth_percent": -0.26, "mean_bonds_A": {"Hf–O": 2.062, "Ti–O": 1.976}, "mean_B_O_B_angles_degrees": {"in the plane": 168.2, "across the plane": 169.7}, "electronic_permittivity_r2scan": 5.2, "share_of_exact_exchange": 0.192, "orbitals_of_the_edges_r2scan": {"valence": {"O 2p": 0.996}, "conduction": {"O 2p": 0.005, "Ti 3d": 0.992}}, "gap_eV": {"r²SCAN": 2.376, "HSE06": 3.476, "dielectric-dependent hybrid": 3.687, "that hybrid with spin–orbit coupling": 3.687}, "structure_before_relaxing_A": {"symbols": ["O", "O", "O", "O", "O", "O", "O", "O", "O", "O", "O", "O", "Hf", "Ti", "Ti", "Ti", "Sr", "Sr", "Sr", "Sr"], "cell": [[5.643, 0.0, 0.0], [0.0, 5.643, 0.0], [0.0, 0.0, 7.855699]], "positions": [[1.269675, 1.551825, -0.196408], [4.091175, 1.269675, 0.196408], [1.551825, 4.373325, -0.196408], [4.373325, 4.091175, 0.196408], [0.282128, 0.0, 1.963925], [2.539372, 2.8215, 1.963925], [1.269675, 1.551825, 4.124258], [4.091175, 1.269675, 3.731441], [1.551825, 4.373325, 4.124258], [4.373325, 4.091175, 3.731441], [-0.282128, 0.0, 5.891774], [3.103628, 2.8215, 5.891774], [0.0, 0.0, 0.0], [2.8215, 2.8215, 0.0], [0.0, 0.0, 3.927849], [2.8215, 2.8215, 3.927849], [2.8215, 0.0, 1.963925], [0.0, 2.8215, 1.963925], [2.8215, 0.0, 5.891774], [0.0, 2.8215, 5.891774]]}, "structure_after_relaxing_A": {"symbols": ["O", "O", "O", "O", "O", "O", "O", "O", "O", "O", "O", "O", "Hf", "Ti", "Ti", "Ti", "Sr", "Sr", "Sr", "Sr"], "cell": [[5.643, 0.0, 0.0], [0.0, 5.643, 0.0], [0.003741, -0.021143, 7.881134]], "positions": [[1.267254, 1.615571, 7.754432], [4.005686, 1.262281, 0.120514], [1.641055, 4.359576, 7.76062], [4.379488, 4.006286, 0.126702], [0.185224, 0.006423, 2.036432], [2.651821, 2.825775, 1.98839], [1.435229, 1.380621, 4.059914], [4.254756, 1.423133, 3.824478], [1.391986, 4.198725, 4.056656], [4.211513, 4.241237, 3.82122], [5.461517, -0.027566, 5.844702], [2.99492, 2.796082, 5.892744], [0.0, -0.0, -0.0], [2.8215, 2.8215, -0.0], [0.001871, -0.010571, 3.940567], [2.823371, 2.810929, 3.940567], [2.815883, -0.032893, 2.031893], [0.008672, 2.794856, 2.03322], [2.830859, 0.011751, 5.849241], [-0.004931, 2.827001, 5.847914]]}}], "superlattice": {"thicknesses_A": {"KTaO₃": 21.9, "SrHf₀.₂₅Ti₀.₇₅O₃": 25.6}, "atoms_held": [1, 3, 6, 8, 11, 14, 17, 20, 23, 26, 29, 31, 34, 36, 39, 42, 45, 48, 51, 53, 56, 59, 63, 66, 70, 73, 76, 79, 82, 85, 89, 92, 95, 98, 102, 105, 108, 111, 115, 118], "structure_before_relaxing_A": {"symbols": ["O", "O", "O", "O", "O", "O", "O", "O", "O", "O", "O", "O", "O", "O", "O", "O", "O", "O", "O", "O", "O", "O", "O", "O", "O", "O", "O", "O", "O", "O", "O", "O", "O", "Ta", "Ta", "Ta", "Ta", "Ta", "Ta", "Ta", "Ta", "Ta", "Ta", "Ta", "K", "K", "K", "K", "K", "K", "K", "K", "K", "K", "K", "O", "O", "O", "O", "O", "O", "O", "O", "O", "O", "O", "O", "O", "O", "O", "O", "O", "O", "O", "O", "O", "O", "O", "O", "O", "O", "O", "O", "O", "O", "O", "O", "O", "O", "O", "O", "O", "O", "O", "Hf", "Hf", "Hf", "Ti", "Ti", "Ti", "Ti", "Ti", "Ti", "Ti", "Ti", "Ti", "Ti", "Sr", "Sr", "Sr", "Sr", "Sr", "Sr", "Sr", "Sr", "Sr", "Sr", "Sr", "Sr", "Sr"], "cell": [[5.643, 0.0, 0.0], [0.0, 5.643, 0.0], [0.012158, -0.068715, 47.558226]], "positions": [[1.4227, 1.342269, 47.557704], [1.410542, 1.410984, 7.979311], [1.410542, 1.410984, 15.959144], [4.232042, 1.410516, 7.980355], [4.232042, 1.410516, 15.960188], [1.423116, 4.163769, 47.557704], [1.410958, 4.232484, 7.979311], [1.410958, 4.232484, 15.959144], [4.232458, 4.232016, 7.980355], [4.232458, 4.232016, 15.960188], [0.000791, -5.2e-05, 1.994958], [5.643791, -5.2e-05, 9.974791], [5.643791, -5.2e-05, 17.954624], [2.820709, 2.821448, 1.994958], [2.820709, 2.821448, 9.974791], [2.820709, 2.821448, 17.954624], [1.410542, 1.410984, 3.990439], [1.410542, 1.410984, 11.970272], [1.410542, 1.410984, 19.950105], [4.232042, 1.410516, 3.989395], [4.232042, 1.410516, 11.969228], [4.232042, 1.410516, 19.949061], [1.410958, 4.232484, 3.990439], [1.410958, 4.232484, 11.970272], [1.410958, 4.232484, 19.950105], [4.232458, 4.232016, 3.989395], [4.232458, 4.232016, 11.969228], [4.232458, 4.232016, 19.949061], [5.642209, 5.2e-05, 5.984875], [5.642209, 5.2e-05, 13.964708], [2.822291, 2.821552, 5.984875], [2.822291, 2.821552, 13.964708], [2.822291, 2.821552, 21.944541], [-0.0, -0.0, -0.0], [5.643, -0.0, 7.979833], [5.643, -0.0, 15.959666], [2.8215, 2.8215, 7.979833], [2.8215, 2.8215, 15.959666], [5.643, -0.0, 3.989917], [5.643, -0.0, 11.96975], [5.643, -0.0, 19.949583], [2.8215, 2.8215, 3.989917], [2.8215, 2.8215, 11.96975], [2.8215, 2.8215, 19.949583], [2.821659, -0.000217, 1.994958], [2.821659, -0.000217, 9.974791], [2.821659, -0.000217, 17.954624], [5.642841, 2.821283, 1.994958], [5.642841, 2.821283, 9.974791], [5.642841, 2.821283, 17.954624], [2.821341, 0.000217, 5.984875], [2.821341, 0.000217, 13.964708], [5.643159, 2.821717, 5.984875], [5.643159, 2.821717, 13.964708], [5.643159, 2.821717, 21.944541], [1.264448, 1.631428, 23.788122], [1.268189, 1.610285, 31.669256], [1.27193, 1.589142, 39.55039], [4.006621, 1.256995, 24.035338], [4.010362, 1.235852, 31.916472], [4.014103, 1.214709, 39.797606], [4.005686, 1.262281, 0.120514], [1.638249, 4.375433, 23.79431], [1.64199, 4.35429, 31.675444], [1.645731, 4.333147, 39.556578], [4.380423, 4.001, 24.041526], [4.384164, 3.979857, 31.92266], [4.387905, 3.958714, 39.803794], [4.379488, 4.006286, 0.126702], [0.186159, 0.001137, 25.951256], [0.1899, -0.020006, 33.83239], [0.193641, -0.041149, 41.713524], [2.652756, 2.820489, 25.903214], [2.656497, 2.799346, 33.784348], [2.660238, 2.778203, 41.665482], [1.436164, 1.375335, 27.974738], [1.439905, 1.354192, 35.855872], [1.443646, 1.333049, 43.737006], [4.255691, 1.417847, 27.739302], [4.259432, 1.396704, 35.620436], [4.263173, 1.375561, 43.50157], [1.392921, 4.193439, 27.97148], [1.396662, 4.172296, 35.852614], [1.400403, 4.151153, 43.733748], [4.212448, 4.235951, 27.736044], [4.216189, 4.214808, 35.617178], [4.21993, 4.193665, 43.498312], [5.458711, -0.011709, 21.878392], [5.462452, -0.032852, 29.759526], [5.466193, -0.053995, 37.64066], [5.469934, 5.567862, 45.521794], [2.995855, 2.790796, 29.807568], [2.999596, 2.769653, 37.688702], [3.003337, 2.74851, 45.569836], [5.643935, -0.005286, 23.914824], [5.647676, -0.026429, 31.795958], [5.651417, -0.047572, 39.677092], [2.822435, 2.816214, 23.914824], [2.826176, 2.795071, 31.795958], [2.829917, 2.773928, 39.677092], [2.8215, 2.8215, -0.0], [5.645806, -0.015857, 27.855391], [5.649547, -0.037, 35.736525], [5.653288, -0.058143, 43.617659], [2.824306, 2.805643, 27.855391], [2.828047, 2.7845, 35.736525], [2.831788, 2.763357, 43.617659], [2.816818, 5.604821, 25.946717], [2.820559, 5.583678, 33.827851], [2.8243, 5.562535, 41.708985], [0.009607, 2.78957, 25.948044], [0.013348, 2.768427, 33.829178], [0.017089, 2.747284, 41.710312], [2.828053, 0.027608, 21.882931], [2.831794, 0.006465, 29.764065], [2.835535, -0.014678, 37.645199], [2.839276, -0.035821, 45.526333], [5.639004, 2.821715, 29.762738], [5.642745, 2.800572, 37.643872], [5.646486, 2.779429, 45.525006]]}, "structure_after_relaxing_A": {"symbols": ["O", "O", "O", "O", "O", "O", "O", "O", "O", "O", "O", "O", "O", "O", "O", "O", "O", "O", "O", "O", "O", "O", "O", "O", "O", "O", "O", "O", "O", "O", "O", "O", "O", "Ta", "Ta", "Ta", "Ta", "Ta", "Ta", "Ta", "Ta", "Ta", "Ta", "Ta", "K", "K", "K", "K", "K", "K", "K", "K", "K", "K", "K", "O", "O", "O", "O", "O", "O", "O", "O", "O", "O", "O", "O", "O", "O", "O", "O", "O", "O", "O", "O", "O", "O", "O", "O", "O", "O", "O", "O", "O", "O", "O", "O", "O", "O", "O", "O", "O", "O", "O", "Hf", "Hf", "Hf", "Ti", "Ti", "Ti", "Ti", "Ti", "Ti", "Ti", "Ti", "Ti", "Ti", "Sr", "Sr", "Sr", "Sr", "Sr", "Sr", "Sr", "Sr", "Sr", "Sr", "Sr", "Sr", "Sr"], "cell": [[5.643, 0.0, 0.0], [0.0, 5.643, 0.0], [0.012158, -0.068715, 47.558226]], "positions": [[1.435563, 1.366366, 47.429668], [1.410542, 1.410984, 7.979311], [1.407597, 1.405415, 15.949874], [4.232042, 1.410516, 7.980355], [4.232892, 1.405662, 15.963214], [1.402978, 4.189508, 47.416406], [1.410958, 4.232484, 7.979311], [1.407071, 4.229418, 15.94961], [4.232458, 4.232016, 7.980355], [4.232993, 4.229543, 15.962609], [0.019533, 0.010863, 1.976951], [5.643791, -5.2e-05, 9.974791], [5.662514, -0.007161, 17.943399], [2.800303, 2.821912, 1.970218], [2.820709, 2.821448, 9.974791], [2.797039, 2.815811, 17.946593], [1.406962, 1.400906, 3.980851], [1.410542, 1.410984, 11.970272], [1.425487, 1.38177, 19.998848], [4.231312, 1.399561, 3.967417], [4.232042, 1.410516, 11.969228], [4.211683, 1.378691, 19.925524], [1.40403, 4.228187, 3.977488], [1.410958, 4.232484, 11.970272], [1.436176, 4.252234, 20.005157], [4.235117, 4.227475, 3.964247], [4.232458, 4.232016, 11.969228], [4.221362, 4.234524, 19.924962], [5.638999, -0.001707, 5.978438], [5.642209, 5.2e-05, 13.964708], [2.823944, 2.820692, 5.977906], [2.822291, 2.821552, 13.964708], [2.89423, 2.811187, 21.906941], [-0.004605, -0.070228, 0.029175], [5.643, 0.0, 7.979833], [5.64767, -0.002456, 15.940221], [2.8215, 2.8215, 7.979833], [2.823174, 2.819148, 15.971272], [5.650165, 0.011484, 4.004291], [5.643, 0.0, 11.96975], [5.647196, -0.015674, 19.916715], [2.826324, 2.831978, 3.941981], [2.8215, 2.8215, 11.96975], [2.838048, 2.803667, 19.987629], [2.822301, -0.020025, 1.963384], [2.821659, -0.000217, 9.974791], [2.823661, -0.007954, 17.930875], [5.646594, 2.806573, 1.962537], [5.642841, 2.821283, 9.974791], [5.646791, 2.813438, 17.944638], [2.823255, 0.002498, 5.976167], [2.821341, 0.000217, 13.964708], [5.643542, 2.8246, 5.976183], [5.643159, 2.821717, 13.964708], [5.649203, 2.806329, 22.002005], [1.586997, 1.318278, 23.875763], [1.268189, 1.610285, 31.669256], [1.26005, 1.601207, 39.568581], [4.273716, 1.505761, 24.110954], [4.010362, 1.235852, 31.916472], [3.998974, 1.202831, 39.799625], [4.226886, 1.448665, -0.052827], [1.419067, 4.129052, 23.890346], [1.64199, 4.35429, 31.675444], [1.65515, 4.346473, 39.573478], [4.110489, 4.275665, 24.059685], [4.384164, 3.979857, 31.92266], [4.401227, 3.946676, 39.805594], [4.22698, 4.268408, -0.065383], [0.18478, -0.078892, 25.980311], [0.1899, -0.020006, 33.83239], [0.156727, -0.005471, 41.733001], [2.651202, 2.783836, 25.936032], [2.656497, 2.799346, 33.784348], [2.685227, 2.809566, 41.676648], [1.406887, 1.363402, 27.994757], [1.439905, 1.354192, 35.855872], [1.468057, 1.353112, 43.717833], [4.264604, 1.383921, 27.748244], [4.259432, 1.396704, 35.620436], [4.254074, 1.422258, 43.555811], [1.430067, 4.176577, 28.008994], [1.396662, 4.172296, 35.852614], [1.366678, 4.173866, 43.728401], [4.202496, 4.193138, 27.752281], [4.216189, 4.214808, 35.617178], [4.226312, 4.245706, 43.570523], [5.53949, -0.007078, 21.874183], [5.45205, -0.076632, 29.766693], [5.466193, -0.053995, 37.64066], [5.561637, 5.654189, 45.575684], [3.005929, 2.760778, 29.824418], [2.999596, 2.769653, 37.688702], [2.914264, 2.792672, 45.584469], [5.651103, 0.008521, 23.938259], [5.647676, -0.026429, 31.795958], [5.653872, -0.059205, 39.68573], [2.804737, 2.825953, 24.022831], [2.826176, 2.795071, 31.795958], [2.834789, 2.759853, 39.687149], [2.832296, 2.713187, -0.001158], [5.646354, 0.124803, 27.865349], [5.649547, -0.037, 35.736525], [5.657303, -0.183873, 43.6435], [2.82317, 2.940577, 27.895202], [2.828047, 2.7845, 35.736525], [2.826029, 2.631859, 43.637951], [2.820267, 5.704633, 25.942298], [2.820559, 5.583678, 33.827851], [2.829286, 5.500429, 41.716656], [-0.007427, 2.892114, 25.938402], [0.013348, 2.768427, 33.829178], [0.016494, 2.692875, 41.718991], [2.831802, -0.03145, 22.032259], [2.831272, 0.067956, 29.784297], [2.835535, -0.014678, 37.645199], [2.837634, -0.158438, 45.576697], [5.639876, 2.881646, 29.782214], [5.642745, 2.800572, 37.643872], [5.64929, 2.677396, 45.576754]]}}, "run_times": ["r²SCAN relaxation of a strained layer in the DFT code, 4 runs (20 atoms): 20 to 85 s each on 16 vCPUs (AMD EPYC, Intel Xeon).", "r²SCAN bands and permittivity of a strained layer in the DFT code, 2 runs (20 atoms): 50 to 173 s each on 16 vCPUs (AMD EPYC, Intel Xeon).", "r²SCAN, HSE06, dielectric-dependent hybrid and spin–orbit levels of a strained layer in the DFT code, 2 runs (20 atoms): 105 to 231 s each on 16 vCPUs (AMD EPYC, Intel Xeon).", "r²SCAN relaxation of the superlattice (120 atoms): 670 s on 16 vCPUs (Intel Xeon)."]}